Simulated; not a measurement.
{"formula": "RbCuCrTe2S", "space_group": "P2_1/m", "property": "Bader charges", "method": {"name": "r²SCAN+rVV10, with Bader's analysis of the density", "program": "our DFT code", "known_error": "In our tests on over 100 crystals, our DFT code's and VASP's mean charges of an element differed by 0.01 e in the median, and by about 0.3 e at most, in perchlorates, where our DFT code's match a calculation with all the electrons."}, "notes": ["Sites are numbered by element in the order of the structure's list, and are given only where an element's atoms differ by 0.05 e or more.", "A Bader charge is not an oxidation state: in a salt it's usually smaller, and in an alloy it also counts how the atoms share the space.", "Our own script averages the atoms' charges, and gives any maximum of the density on a bond between two like atoms of a non-metal or metalloid to those atoms.", "Electrons between the atoms, as in an electride, count as an atom's unless the density has a maximum there.", "The values leave out spin–orbit coupling.", "The remaining notes are on the crystal's structure and ground state.", "Without a U, r²SCAN+rVV10 can turn an insulating sulfide or selenide with moments into a metal, as r²SCAN did GaV₄S₈ in our tests, though most such metals had no gap in HSE06 either.", "r²SCAN+rVV10 can give a metal moments that are too large, or that the real one lacks, and can choose the wrong order."], "caution": "The crystal's structure or ground state is in some doubt; see the notes after the results.", "values": {"mean_charges_e": {"Rb": 0.79, "Cu": 0.2, "Cr": 1.23, "Te": -0.61, "S": -1.0}, "charges_of_unlike_sites_e": {"Te1": -0.69, "Te2": -0.52}, "mean_basin_volumes_Å3": {"Rb": 27.3, "Cu": 14.3, "Cr": 10.8, "Te": 38.2, "S": 25.1}}, "structure": {"cell": {"a": 8.851, "b": 3.745, "c": 10.206, "beta": 114.43}, "sites": [["Rb", "2e", 0.2317, 0.25, 0.2432], ["Cu", "2e", 0.4339, 0.25, 0.9042], ["Cr", "2e", 0.8492, 0.25, 0.3666], ["Te", "2e", 0.3822, 0.25, 0.6393], ["Te", "2e", 0.7522, 0.25, 0.0666], ["S", "2e", 0.9734, 0.25, 0.6224]], "relaxed_in": "r²SCAN+rVV10", "starting_structure": "a calculated one from the Open Quantum Materials Database"}, "ground_state": {"method": "r²SCAN+rVV10", "program": "our DFT code", "energy_above_hull_meV_per_atom": 40, "magnetic_order": "ferromagnetic", "kind_of_order_is_decided_in_this_method": false}, "notes_on_the_results": {"notes": ["The remaining notes are on the crystal's structure and ground state.", "The magnetic order is undecided, since the lowest states are too close to rank with confidence."]}, "run_times": {"this_property": ["Our DFT code, r²SCAN+rVV10 single point with Bader charges (12 atoms, 336 k-points, spin-polarised): 2.1 min on 16 vCPUs (Intel Xeon)."]}}